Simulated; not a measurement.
{"formula": "ZnSeO3", "space_group": "Pnma", "property": "elastic stiffness", "method": {"name": "r²SCAN, from the stresses under strains of about 1% with the atoms relaxed, at 0 K", "program": "dft", "known_error": "In our tests of r²SCAN on semiconductors and insulators without moments, the bulk modulus was typically 6% from the measured one (167 crystals), and the shear modulus 4%, mostly too high (57)."}, "notes": ["The constants are the independent ones, in Voigt's notation, with x along a and y in the plane of a and b.", "The first three moduli are a polycrystal's, as Hill's means of Reuss's and Voigt's bounds, and they give the sound speeds and the Debye temperature. The hydrostatic bulk modulus is a single crystal's, in the limit of zero pressure. The minimum conductivity is Cahill's estimate of what vibrations alone would carry in the same solid fully disordered, at high temperature, and isn't the crystal's.", "An elastically stable crystal can still have unstable vibrations.", "The remaining notes are on the crystal's structure and ground state.", "A real form can lie above another if it is made at high pressure or temperature. DFT can also misrank two forms, as r²SCAN puts rutile above anatase, and hcp Co above bcc.", "The gap in r²SCAN is typically 20 to 30% too narrow, by our tests."], "caution": "The crystal's structure or ground state is in some doubt; see the notes after the results.", "structure": {"cell": {"a": 5.929, "b": 7.661, "c": 5.046}, "sites": [["Zn", "4a", 0, 0, 0], ["Se", "4c", 0.0271, 0.25, 0.484], ["O", "4c", 0.0743, 0.25, 0.8203], ["O", "8d", 0.1878, 0.0777, 0.3679]], "relaxed_in": "r²SCAN", "starting_structure": "a calculated one from the Materials Project"}, "values": {"bulk_modulus_GPa": 94.3, "shear_modulus_GPa": 46.4, "young_modulus_GPa": 119, "poisson_ratio": 0.29, "elastically_stable": true, "elastic_constants_GPa": {"C11": 169, "C12": 63.8, "C13": 66.9, "C22": 141, "C23": 66.8, "C33": 147, "C44": 54.7, "C55": 46.9, "C66": 45.5}, "density_g_per_cm3": 5.57, "hydrostatic_bulk_modulus_GPa": 94.1, "bulk_modulus_bounds_GPa": [94.1, 94.6], "shear_modulus_bounds_GPa": [46.0, 46.7], "universal_anisotropy_index": 0.07, "bulk_over_shear_modulus": 2.04, "young_moduli_along_x_y_z_GPa": [128, 102, 105], "linear_compressibilities_along_x_y_z_per_TPa": [2.96, 4.03, 3.63], "longitudinal_sound_speed_km_per_s": 5.29, "transverse_sound_speed_km_per_s": 2.88, "mean_sound_speed_km_per_s": 3.22, "debye_temperature_K": 425, "minimum_lattice_thermal_conductivity_W_per_m_K": 1.2}, "measured": ["Measured on ZnSeO3 (α): density 3.94 g/cm³.", "Measured on ZnSeO3 (β): density 4.71 g/cm³."], "ground_state": {"method": "r²SCAN", "program": "dft", "energy_above_hull_meV_per_atom": 44, "magnetic_order": "none"}, "notes_on_the_results": {"notes": ["The remaining notes are on the crystal's structure and ground state.", "The crystal lies 44 meV per atom above another structure of this formula, a measured one (COD 9017370) in space group Pbca."]}, "run_times": {"this_property": ["r²SCAN relaxation in a fixed cell for the elastic constants, 7 runs (20 atoms, 80 k-points): from 6 s (1 step) to 30 s (7 steps) on 16 vCPUs (AMD EPYC), summing to 2.4 min."]}}